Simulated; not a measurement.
{"formula": "Ba2TiGe2O8", "space_group": "P4bm", "property": "spin–orbit splittings at the band edges", "method": {"name": "r²SCAN with spin–orbit coupling", "program": "dft", "known_error": "In our tests on 11 semiconductors with no atom heavier than tellurium, r²SCAN's split-off energies were typically 5% under the measured ones (in Carrier and Wei, arXiv:cond-mat/0403409), while its gaps are usually too narrow, and its spin splittings have had only one test against measurement (Sakano et al., arXiv:1205.3005)."}, "notes": ["The bands, and so the gap, were made self-consistent with spin–orbit coupling, with no atom moved.", "Coordinates of k are in the reciprocal axes of the conventional cell.", "The remaining notes are on the crystal's structure and ground state.", "A measured crystal that otherwise matches it is reported with a distortion to a lower symmetry, which the calculated one lacks.", "In a wide-gap oxide of Ti, V, Nb, Ta, Mo or W, the gap in r²SCAN is typically 0 to 15% below the measured edge of absorption, by our tests."], "structure": {"cell": {"a": 8.762, "c": 5.366}, "sites": [["Ba", "4c", 0.172, 0.672, 0], ["Ti", "2a", 0, 0, 0.4425], ["Ge", "4c", 0.3681, 0.8681, 0.4784], ["O", "2a", 0, 0, 0.7568], ["O", "2b", 0.5, 0, 0.3416], ["O", "4c", 0.3729, 0.8729, 0.7971], ["O", "8d", 0.0807, 0.1985, 0.3297]], "relaxed_in": "r²SCAN", "starting_structure": "a calculated one from the Materials Project"}, "values": {"r²SCAN_gap_without_the_coupling_eV": 4.5, "r²SCAN_gap_with_the_coupling_eV": 4.51, "valence_top_at": "near k = (0.25, 0.25, 0)", "conduction_bottom_at": "Γ", "valence_spin_splitting_meV": 2, "conduction_spin_splitting_meV": 0}, "ground_state": {"method": "r²SCAN", "program": "dft", "energy_above_hull_meV_per_atom": 9, "magnetic_order": "none"}, "notes_on_the_results": {"notes": ["Without the coupling, the conduction edge at Γ has three levels within 153 meV. With it, the second pair of levels there lies under 1 meV higher than the first, and the third 151 meV higher. The closest fit to one threefold level has a split-off energy of under 1 meV. That doesn't count as a value, since unrelated levels can fit so small an energy by chance.", "Without the coupling, the valence edge isn't a threefold level that lies clear of the other bands, so it gets no split-off energy.", "Spins at the valence edge: the band's two branches lie 2.0 meV apart. The edge is a valley away from the k-points at which time reversal makes them meet, so it has no linear coefficient.", "Spins at the conduction edge: the band's two branches lie within 1 meV of each other. At Γ the level is fourfold, or nearly, so no one linear coefficient describes it."]}, "run_times": {"this_property": ["r²SCAN+SOC single point with band energies (26 atoms, 24 k-points, with a search for the band edges over many further k-points): 72 s on 16 vCPUs (AMD EPYC)."]}}